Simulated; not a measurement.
{"formula": "La2PtO4", "space_group": "I4/mmm", "property": "Bader charges", "method": {"name": "r²SCAN, with Bader's analysis of the density", "program": "our DFT code", "known_error": "In our tests on over 100 crystals, our DFT code's and VASP's mean charges of an element differed by 0.01 e in the median, and by about 0.3 e at most, in perchlorates, where our DFT code's match a calculation with all the electrons."}, "notes": ["Sites are numbered by element in the order of the structure's list, and are given only where an element's atoms differ by 0.05 e or more.", "A Bader charge is not an oxidation state: in a salt it's usually smaller, and in an alloy it also counts how the atoms share the space.", "Our own script averages the atoms' charges, and gives any maximum of the density on a bond between two like atoms of a non-metal or metalloid to those atoms.", "Electrons between the atoms, as in an electride, count as an atom's unless the density has a maximum there.", "The values leave out spin–orbit coupling."], "caution": "The crystal's structure or ground state is in some doubt; see the notes after the results.", "structure": {"cell": {"a": 4.062, "c": 12.706}, "sites": [["La", "4e", 0, 0, 0.348], ["Pt", "2a", 0, 0, 0], ["O", "4c", 0, 0.5, 0], ["O", "4d", 0, 0.5, 0.25]], "relaxed_in": "r²SCAN", "starting_structure": "a calculated one from the Open Quantum Materials Database"}, "values": {"mean_charges_e": {"La": 2.11, "Pt": 0.82, "O": -1.26}, "charges_of_unlike_sites_e": {"O1": -1.17, "O2": -1.35}, "mean_basin_volumes_Å3": {"La": 17.9, "Pt": 19.2, "O": 12.4}}, "ground_state": {"method": "r²SCAN", "program": "our DFT code", "energy_above_hull_meV_per_atom": 78, "magnetic_order": "none"}, "notes_on_the_results": {"notes": ["The remaining notes are on the crystal's structure and ground state.", "Another structure of this formula, one from Alexandria in space group Cmce, lies 43 meV per atom below the crystal.", "Spin–orbit coupling takes the ground state's density of states at the Fermi level from 0.21 to 0.09 per eV per atom."]}, "run_times": {"this_property": ["Our DFT code, r²SCAN single point with Bader charges (7 atoms, 864 k-points): 19 s on 4 vCPUs (Intel Xeon)."]}}